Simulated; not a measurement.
{"film": "amorphous In–Ga–Zn oxide (In:Ga:Zn = 1:1:4)", "defect": "an oxygen vacancy", "method": "Plane-wave PAW DFT in VASP 6.6.1, with the potentials In_d, Ga_d_GW, Zn, O and H, at 450 eV, in a periodic amorphous cell of about 72 metal atoms, made self-consistent at the one k-point (¼, ¼, ¼). Each run begins with a rough one in PBEsol, which in a charged cell gives a BRMIX warning, as it starts from neutral atoms. Every run is a single point at a structure that r²SCAN relaxed in our DFT code, in a cell that a learned potential had quenched. A defect's structure is a minimum from a search about one site. It needn't be the lowest there, nor its charge the stable one. The cell has one defect for about 100 O, and a uniform background cancels any charge. Its O are matched to the perfect film's by the least movement, which also names any vacant site, and a distance from the defect is from the nearest of that site and its H. The O K edge is the absorption of X-rays by one O's 1s electron, in the dipole approximation, as the mean of three polarisations. The cell is made self-consistent, without spin, with a whole 1s electron or half of one taken from that O and from the cell, in the meta-GGA r²SCAN or LAK. With that density held, the empty levels are found at four special k-points. A line's energy is its level, plus the cost in total energy of the whole hole in the same functional, plus one constant for each method, which puts crystalline ZnO's highest peak at 537.6 eV, the median of seven published spectra, which span 1.1 eV. Lines are Gaussians, 1 eV wide at half height, and there are no vibrations or excitations of a second electron. Everything is for 528 to 548 eV. The edge is where the cross-section first reaches 0.25 Mb, the mean energy is weighted by it, and a peak is a maximum that stands out by 3% of the highest. An initial-state shift is the depth of r²SCAN's 1s level with no hole, less the mean in the perfect cell. For that, the levels of the half of the atoms that lie furthest from the defect are aligned with the perfect cell's. The O is the hydroxyl's, or at a vacancy the one within 4 Å whose level the vacancy changes most, up or down. It's compared with the O at the same site of the perfect film. A film's spectrum would be the mean over all its O. The initial-state shifts aren't corrected for the charged defect's periodic images or background. In, Ga and Zn count as bonded to O within 2.65, 2.35 and 2.5 Å, and to H within 2.45, 2.2 and 2.25, and H to O within 1.3.", "film's_making": "The film is modelled by 6 cubic, periodic and stoichiometric cells of 156 atoms, with no surface and no hydrogen of their own. A learned potential cooled each from a melt, at 10 K/ps from 1,900 to 700 K, at no pressure. 2 more of this film's cells were dropped for beginning to crystallise. r²SCAN relaxed the cells to zero pressure, though a cube keeps a shear stress of about 1 GPa, and aged them: it put a vacancy (neutral, and +2) or a proton at each O, or a hydride beside each metal atom, relaxed, undid that and relaxed again, and kept any form that was over 0.04 eV lower with no O–O or metal–metal bond. A wider search can still find lower ones. A sputtered or ALD film isn't made so, and its structure may differ.", "known_errors": "At three sites in r²SCAN with a whole hole, a 3×3×3 mesh in place of the four k-points changed the cross-section by 1% on average, and moved the edge and peaks by at most 0.1 eV, though a faint peak can come or go. No larger cell was tried, and no second code has repeated a spectrum.", "lab_check": "Six measured peaks of crystalline β-Ga₂O₃, In₂O₃ and Mg(OH)₂ were compared with our nearest ones. On the scale that we had fixed beforehand, from the highest peaks of ZnO and MgO, r²SCAN's with a whole hole were 1.0 eV off on average, or 30% of the peaks' spacing, which misses our bar of 15%. That matched different peaks of MgO, so after seeing the spectra we set the scale here on ZnO alone. On it the miss is 0.5 eV (15%) with a whole hole in either functional, which is no fresh test. Half a hole does as well on the oxides, but gives no separate first peak in the hydroxide. The heights weren't checked, and we found no measured spectrum of a film like these or of a defect.", "series": "O K edges: oxygen vacancies in amorphous In–Ga–Zn oxide (In:Ga:Zn = 1:1:4)", "cell": {"name": "cell 2, site 110", "atoms_with_no_defect": "In12 Ga12 Zn48 O84", "side_Å": 12.43, "film's_density_g/cm³": 5.7}, "charge": "+2", "metals_about_the_vacant_site_in_the_perfect_film": "InGaZn2", "atoms_within_4_Å_of_the_defect_or_described_below,_by_their_numbers_in_this_cell,_xyz_in_Å": "the vacant site: 0.00 0.00 0.00; O 104: 1.00 0.68 -0.82; Zn 67: -0.28 -0.83 -1.50; Zn 55: 1.96 -0.17 0.80; Ga 19: -0.17 2.18 -0.64; O 136: -1.36 -1.81 -0.27; O 96: -0.72 0.42 2.13; In 2: -0.84 -1.69 1.89; O 152: -2.00 1.97 -0.35; O 110: 1.30 -1.64 1.92; O 105: -1.52 0.25 -2.73; Zn 46: 0.42 1.91 2.46; O 150: 0.27 3.14 0.81; O 84: 2.89 -1.68 -0.27; O 95: 2.34 1.25 2.13; O 133: 0.68 -1.99 -2.70; Ga 21: 2.34 1.30 -2.14; Ga 22: -2.84 1.08 -1.70; O 130: -0.26 2.78 -2.37; Ga 13: -3.18 -1.79 -0.61; O 132: -3.80 -0.09 -0.73; Zn 44: 2.04 -2.87 -1.64", "about_this_form": ["The perfect film here is a lower form of the cell, to which the search for this defect led."], "O": "atom 104", "is": "the most changed O within 4 Å", "neighbours_(and_how_many_O_each_metal_has)": "Ga at 1.92 Å (4 O), Ga at 1.98 Å (4 O), Zn at 2.06 Å (4 O), Zn at 2.09 Å (4 O)", "from_the_defect_Å": 1.46, "in_the_perfect_film": "Ga at 1.83 Å (4 O), Zn at 2.00 Å (4 O), Ga at 2.07 Å (5 O), Zn at 2.07 Å (5 O)", "moved_from_there_Å": 1.39, "initial-state_shift_in_r²SCAN_eV": 1.26, "of_which_the_change_from_the_perfect_film_eV": 1.3, "absorption_in_the_perfect_film": {"cross-section_in_Mb_at_every_0.5_eV_from_528_eV": {"r²SCAN, whole hole": "0.00 0.00 0.00 0.00 0.00 0.00 0.01 0.04 0.09 0.19 0.36 0.64 1.00 1.20 1.22 0.99 0.87 0.86 0.75 0.65 0.59 0.58 0.62 0.66 0.70 0.75 0.77 0.72 0.64 0.57 0.48 0.41 0.36 0.36 0.39 0.37 0.32 0.30 0.30 0.29 0.29", "r²SCAN, half a hole": "0.00 0.00 0.00 0.00 0.00 0.01 0.04 0.07 0.13 0.21 0.35 0.56 0.78 1.03 1.13 1.06 1.08 1.03 0.93 0.80 0.71 0.69 0.72 0.74 0.82 0.95 0.97 0.91 0.88 0.77 0.64 0.51 0.47 0.49 0.49 0.43 0.39 0.38 0.36 0.34 0.33", "LAK, whole hole": "0.00 0.00 0.00 0.00 0.00 0.00 0.01 0.05 0.11 0.22 0.40 0.68 0.99 1.15 1.14 0.93 0.84 0.82 0.71 0.61 0.54 0.56 0.61 0.64 0.66 0.70 0.72 0.69 0.63 0.57 0.48 0.41 0.36 0.36 0.39 0.37 0.31 0.29 0.29 0.29 0.28"}, "peaks_in_eV_(and_Mb)": {"r²SCAN, whole hole": "534.8 (1.24), 540.9 (0.77)", "r²SCAN, half a hole": "534.9 (1.13), 540.8 (0.98), 544.7 (0.50)", "LAK, whole hole": "534.7 (1.17), 541.0 (0.72), 545.1 (0.39)"}, "edge_eV": {"r²SCAN, whole hole": 532.71, "r²SCAN, half a hole": 532.66, "LAK, whole hole": 532.6}, "mean_energy_eV": {"r²SCAN, whole hole": 538.88, "r²SCAN, half a hole": 539.26, "LAK, whole hole": 538.85}}, "absorption_with_the_defect": {"cross-section_in_Mb_at_every_0.5_eV_from_528_eV": {"r²SCAN, whole hole": "0.00 0.00 0.00 0.00 0.00 0.00 0.00 0.00 0.01 0.06 0.20 0.51 0.98 1.40 1.56 1.41 1.32 1.22 1.03 0.87 0.84 0.81 0.66 0.55 0.49 0.39 0.34 0.32 0.31 0.30 0.29 0.29 0.27 0.25 0.25 0.27 0.28 0.28 0.29 0.31 0.32", "r²SCAN, half a hole": "0.00 0.00 0.00 0.00 0.00 0.00 0.00 0.01 0.05 0.11 0.22 0.43 0.72 1.04 1.24 1.41 1.52 1.51 1.37 1.30 1.31 1.12 0.91 0.82 0.67 0.54 0.49 0.45 0.42 0.41 0.39 0.35 0.30 0.29 0.30 0.32 0.32 0.32 0.35 0.35 0.35", "LAK, whole hole": "0.00 0.00 0.00 0.00 0.00 0.00 0.00 0.00 0.02 0.08 0.24 0.58 1.00 1.33 1.48 1.37 1.30 1.20 1.00 0.82 0.78 0.77 0.64 0.52 0.46 0.38 0.33 0.31 0.30 0.29 0.28 0.28 0.26 0.24 0.25 0.26 0.28 0.28 0.28 0.31 0.32"}, "peaks_in_eV_(and_Mb)": {"r²SCAN, whole hole": "534.9 (1.56)", "r²SCAN, half a hole": "536.2 (1.53)", "LAK, whole hole": "534.9 (1.48)"}, "edge_eV": {"r²SCAN, whole hole": 533.11, "r²SCAN, half a hole": 533.08, "LAK, whole hole": 533.03}, "mean_energy_eV": {"r²SCAN, whole hole": 538.21, "r²SCAN, half a hole": 538.59, "LAK, whole hole": 538.18}}, "change_from_the_perfect_film_eV": {"edge": {"r²SCAN, whole hole": 0.41, "r²SCAN, half a hole": 0.42, "LAK, whole hole": 0.43}, "mean energy": {"r²SCAN, whole hole": -0.67, "r²SCAN, half a hole": -0.67, "LAK, whole hole": -0.67}}, "run_times": ["r²SCAN ground state, with core levels and field gradients, in VASP, 2 runs (155 to 156 atoms): 490 to 546 s each on 16 vCPUs (AMD EPYC).", "r²SCAN single point with a core hole, and its absorption at that density, in VASP, 2 runs (155 to 156 atoms): 1,068 to 1,906 s each on 16 vCPUs (AMD EPYC, Intel Xeon).", "r²SCAN single point with half a core hole, and its absorption at that density, in VASP, 2 runs (155 to 156 atoms): 1,281 to 1,886 s each on 16 vCPUs (AMD EPYC, Intel Xeon).", "LAK single point with a core hole, and its absorption at that density, in VASP, 2 runs (155 to 156 atoms): 1,541 to 1,737 s each on 16 vCPUs (AMD EPYC, Intel Xeon).", "LAK ground state, with core levels and field gradients, in VASP, 2 runs (155 to 156 atoms): 656 to 668 s each on 16 vCPUs (AMD EPYC, Intel Xeon)."]}